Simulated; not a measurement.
{"formula": "SrC2O2N2", "space_group": "R3c", "property": "point defect", "of": {"defect": "Y on Sr's site"}, "method": {"name": "HSE06 supercell at one k-point, with the atoms held where r²SCAN left them after a search in PBEsol, and corrected for its size", "program": "VASP 6.6.1, with our DFT code for the band gap and the permittivities, and pydefect 0.10.1 for the correction"}, "notes": ["Charges from +1 to −1 were calculated, in a supercell of 84 atoms whose images lie 10.8 Å apart. There, at one mean-value k-point, away from Γ, VASP relaxed eleven defect structures with PBEsol, and then, with r²SCAN, the best at each charge that the defect held. A relaxation stops, often at its first step in the second functional, once it is predicted to gain under 4 meV more in the first or 8 meV in the second, and that gain is counted. One that runs out of steps may have up to 50 meV left. The size correction (after Kumagai and Oba) uses a static permittivity of 8.8 to 8.9 by axis.", "This Y has its usual valence at a charge of +1, so at −1 the last electrons may be trapped on the host's atoms beside it. Only the nearest neighbours are listed, so longer bonds may be left out.", "The remaining notes are on the crystal's structure and ground state.", "The gap in r²SCAN is typically 20 to 30% too narrow, by our tests."], "caution": "Some of these results are doubtful; see the notes after them.", "values": {"host_band_gap_eV": 5.38, "stable_charges": null, "transition_levels": [{"charges": "+1/-1", "above_valence_band_eV": null, "below_conduction_band_eV": null}]}, "structure": {"cell": {"a": 11.914, "c": 12.56}, "sites": [["Sr", "18b", 0.0049, 0.3573, 0], ["C", "18b", 0.1204, 0.022, 0.1416], ["C", "18b", 0.1263, 0.0423, 0.8811], ["O", "18b", 0.141, 0.4278, 0.8132], ["O", "18b", 0.1704, 0.4175, 0.5421], ["N", "18b", 0.023, 0.1247, 0.6405], ["N", "18b", 0.0442, 0.1306, 0.3827]], "relaxed_in": "r²SCAN", "starting_structure": "a measured one from the Crystallography Open Database"}, "ground_state": {"method": "r²SCAN", "program": "our DFT code", "energy_above_hull_meV_per_atom": 0, "magnetic_order": "none"}, "notes_on_the_results": {"notes": ["VASP then ran HSE06 on three of the defect's structures and on the perfect cell, with the atoms held. Those are the states that were stable in r²SCAN or might become so, and the hybrid hasn't tested any other charge. The valence-band top is the perfect cell's highest level, moved by r²SCAN's step from its k-point to the true top, and the gap of 5.4 eV is HSE06's by our DFT code.", "As the Fermi level rises through the gap, the defect's charge seems to go from +1 to −1. (+1/−1) isn't settled: at a charge of 0, the study in r²SCAN, with self-interaction taken out, traps its electron, and the hybrid binds it less than that study does, and by under 0.6 eV if at all, on a structure from that study. Whatever that state's energy, the charges +1 and −1 cross 4.33 eV above the valence-band top and 1.05 eV below the conduction-band bottom, so the donor level is at least that deep. The charge of −1 may not be stable at all, since the state at a charge of 0 may lie lower.", "Counting from the valence-band top, the study from r²SCAN's energies, in the same gap, has (+1/0) at 4.23 eV; (0/−1) at 4.30 eV. That study's energy at a charge of 0 isn't plain r²SCAN's, whose self-interaction tends to spread a carrier. The trapped electron's energy is taken from its orbital, as calculated in the same structure without that carrier. Not all of that study's levels are settled.", "At a charge of +1, it has 6 O at 2.31 to 2.76 Å, 2 N at 2.46 Å and 1 C at 2.92 Å, where Sr had 6 O at 2.53 to 3.06 Å, 2 N at 2.60 Å and 1 C at 3.05 Å. At a charge of −1, it has 6 O at 2.20 to 2.69 Å, 2 N at 2.50 to 2.54 Å and 1 C at 3.05 Å, where Sr had 6 O at 2.53 to 3.06 Å, 2 N at 2.60 Å and 1 C at 3.05 Å, and 2 C atoms have moved 0.7 to 0.8 Å off their sites.", "With self-interaction taken out, the study in r²SCAN traps an electron 1.15 eV from the conduction-band bottom, at a charge of 0. Methods can differ by half an eV or more on such a carrier, even on one structure.", "These further numbers aren't settled. A state at a charge of 0 isn't counted, since a carrier is bound less than in r²SCAN with its self-interaction taken out. If it is counted, then by HSE06's own states, at +1, 0 and −1, the metastable (+1/0) lies 0.43 eV below the conduction-band bottom.", "HSE06 often makes so wide a gap too narrow, by a few tenths of an eV or, in the widest, by over 2 eV, so levels may lie further from one edge or both than is given, and one just inside the true gap may be missed."], "on_the_method": {"known_error": "Twenty donors' levels were 0.13 eV from measured ones on average, but the eight deeper than 0.1 eV were 0.3 off and the worst 1.2."}}, "run_times": {"this_property": ["Our DFT code, r²SCAN single point (42 atoms, 3×3×3 k-mesh): 23 s on 4 vCPUs (Intel Xeon 6975P-C).", "Our DFT code, HSE06 single point with band energies (42 atoms, 3×3×3 k-mesh, bands at 1 k-point): 2.4 min on 16 vCPUs (AMD EPYC).", "Our DFT code, r²SCAN single point with band energies (42 atoms, 54 k-points, bands at 4 k-points): 15 s on 16 vCPUs (AMD EPYC).", "Our DFT code, r²SCAN DFPT Γ-point phonons, permittivity and Born charges with their ground state (42 atoms, 3×3×3 k-mesh, further k-points of its own for the field's response): 3.0 min on 16 vCPUs (AMD EPYC).", "pydefect, finite-size charge corrections, 21 runs: 2 to 4 s each on 4 vCPUs, summing to 49 s.", "Its runs, timed or not, include those on the perfect crystal, and the semilocal search for the defect's structures."]}}